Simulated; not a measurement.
{"formula": "Cs2ZnGe3Se8", "space_group": "P2_12_12_1", "property": "relaxed structure and ground state", "method": {"name": "r²SCAN-L", "program": "VASP 6.6.1", "in_general": "The crystal is relaxed with density functional theory in VASP, a plane-wave PAW code, using r²SCAN-L, a meta-GGA functional that takes the density's Laplacian in place of the orbitals' kinetic energy, with spin. DFT starts from a learned potential's guess (PET-MAD or PET-OMat) where that lies near the starting structure, and from the starting structure too where the guess goes far. A few collinear magnetic orders are tried wherever a moment survives, and the relaxation keeps the starting symmetry unless such an order lowers it. All this is at 0 K, for perfectly ordered crystals, without zero-point energy, spin–orbit coupling, a Hubbard U or long-range dispersion forces. VASP gives the energies, forces and stresses, and our own optimiser moves the atoms and the cell, with the stress corrected for the finite cutoff. With moments it converges badly in VASP at these settings. In our tests on 16 small magnets a tenth of its runs failed, and only four crystals had a result after four or more hours on 16 CPUs. Four elements that it doesn't take here converged in it to energies that seem too low by over 0.1 eV per atom, and a compound could do the same.", "caveats": ["In our tests this functional took one or more elements, which it isn't run on, to energies that seem too low by over 0.1 eV per atom. A compound could do the same."]}, "structure": {"cell": {"a": 7.632, "b": 12.966, "c": 17.854}, "sites": [["Cs", "4a", 0.2404, 0.1945, 0.349], ["Cs", "4a", 0.2479, 0.1254, 0.9464], ["Zn", "4a", 0.0104, 0.9963, 0.6511], ["Ge", "4a", 0.0111, 0.5232, 0.3474], ["Ge", "4a", 0.2328, 0.5493, 0.6797], ["Ge", "4a", 0.2383, 0.5558, 0.0175], ["Se", "4a", 0.0033, 0.9035, 0.0476], ["Se", "4a", 0.0045, 0.9102, 0.2611], ["Se", "4a", 0.0161, 0.1112, 0.7621], ["Se", "4a", 0.0194, 0.1098, 0.5385], ["Se", "4a", 0.2304, 0.371, 0.6402], ["Se", "4a", 0.2398, 0.1267, 0.1509], ["Se", "4a", 0.238, 0.3748, 0.8455], ["Se", "4a", 0.242, 0.3774, 0.0558]], "relaxed_in": "r²SCAN-L", "starting_structure": "a measured one from the Crystallography Open Database", "before_relaxation": {"space_group": "P2_12_12_1", "cell": {"a": 7.576, "b": 12.619, "c": 17.654}, "sites": [["Cs", "4a", 0.2452, 0.1851, 0.3484], ["Cs", "4a", 0.2486, 0.1255, 0.9464], ["Zn", "4a", 0.0125, 0.9973, 0.6516], ["Ge", "4a", 0.0114, 0.5195, 0.3476], ["Ge", "4a", 0.2362, 0.549, 0.679], ["Ge", "4a", 0.2377, 0.5607, 0.0168], ["Se", "4a", 0.003, 0.8973, 0.0482], ["Se", "4a", 0.0045, 0.9037, 0.2612], ["Se", "4a", 0.0162, 0.1115, 0.7648], ["Se", "4a", 0.0212, 0.1159, 0.5392], ["Se", "4a", 0.2362, 0.367, 0.6411], ["Se", "4a", 0.2372, 0.1281, 0.1502], ["Se", "4a", 0.2383, 0.3751, 0.8447], ["Se", "4a", 0.241, 0.379, 0.0536]]}}, "values": {"volume_Å3_per_atom": 31.55, "density_g_per_cm3": 4.44, "formation_energy_eV_per_atom": -0.73, "band_gap_eV": 1.58, "least_direct_gap_eV": 1.58, "magnetic_order": "none"}, "measured": ["Measured at an unlisted temperature: a = 7.576 Å, b = 12.619 Å and c = 17.654 Å (Morris et al., Chemistry of Materials, 2013; COD 4001807). The relaxed volume is 4.7% larger. In the measured cell, the relaxed fractional coordinates put every atom within 0.13 Å of its measured place. One Cs atom's nearest Cs in the measured crystal lies at 4.28 Å, and in the relaxed one those two lie 4.50 Å apart. Either the calculation or the measurement may be at fault, since published coordinates are often much less sure than the cell."], "notes_on_the_results": {"notes": ["Relaxed Cs₂ZnGe₃Se₈: space group P2_12_12_1, 56 atoms in the primitive cell, 31.55 Å³ per atom, 4.44 g/cm³", "Neighbours: Cs1 has 10 Se at 3.64 to 4.39 Å [1 more Se at 4.64 Å]. Cs2 has 9 Se at 3.65 to 3.89 Å. Zn has 4 Se (1 at 2.47, 1 at 2.48 and 2 at 2.49 Å) [ZnSe₄ tetrahedron, angles 100 to 115°]. Ge1, Ge2 and Ge3 have 4 Se at 2.31 to 2.44 Å [GeSe₄ tetrahedron, angles 96 to 117°]. Se1 and Se8 have 2 Ge at 2.39 to 2.44 Å (83 to 101° apart) and 3 Cs at 3.77 to 4.24 Å. Se2 has 2 Ge at 2.39 and 2.43 Å (100° apart) and 3 Cs (1 at 3.84, 1 at 3.90 and 1 at 4.39 Å). Se3 and Se6 have 1 Ge at 2.31 to 2.34 Å, 1 Zn at 2.48 to 2.49 Å (Ge–Se–Zn 98 to 105°) and 2 Cs at 3.64 to 3.84 Å. Se4 has 1 Ge at 2.31 Å, 1 Zn at 2.49 Å (Ge–Se–Zn 98°) and 3 Cs (1 at 3.87, 1 at 3.89 and 1 at 3.94 Å). Se5 has 2 Ge at 2.40 and 2.42 Å (84° apart) and 2 Cs at 3.84 and 3.99 Å. Se7 has 1 Ge at 2.33 Å, 1 Zn at 2.47 Å (Ge–Se–Zn 106°) and 1 Cs at 3.70 Å. The shortest Ge–Ge distance is 3.21 Å and Zn–Ge 3.61 Å.", "Formation energy: −0.730 eV per atom, from bcc Cs (space group Im-3m), hcp Zn (space group P6_3/mmc), Ge (space group Fd-3m) and trigonal Se (space group P3_121).", "Magnetism: no moments survive from a start with parallel spins.", "Band gap (r²SCAN-L): 1.58 eV, direct, at a point near k = (0, 0.11, 0). Here k is in the reciprocal axes of the conventional cell."]}, "run_times": {"this_calculation": ["The learned potential PET-MAD, first guess at the structure, which DFT may not use (56 atoms): 11 s on 4 vCPUs (Intel Xeon).", "VASP, r²SCAN-L single point, 2 runs (56 atoms): 41 min (4 k-points, spin-polarised, light settings) and 2.0 h (12 k-points) on 16 vCPUs (AMD EPYC).", "The learned potential PET-OMat, finite-difference Hessian to precondition DFT's relaxation (56 atoms): 24 s on 4 vCPUs (AMD EPYC).", "VASP, r²SCAN-L relaxation (56 atoms, 4 k-points, 6 steps): 82 min on 32 vCPUs (AMD EPYC).", "VASP, r²SCAN-L single point with band energies (56 atoms, 6 k-points, bands at 39 k-points): 2.3 h on 16 vCPUs (AMD EPYC).", "Together these used 123 vCPU-hours."]}}